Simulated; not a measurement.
{"formula": "Sc4OsCu2Ga", "space_group": "R-3m", "property": "Bader charges", "method": {"name": "r²SCAN, with Bader's analysis of the density", "program": "our DFT code", "known_error": "In our tests on over 100 crystals, our DFT code's and VASP's mean charges of an element differed by 0.01 e in the median, and by about 0.3 e at most, in perchlorates, where our DFT code's match a calculation with all the electrons."}, "notes": ["A Bader charge is not an oxidation state: in a salt it's usually smaller, and in an alloy it also counts how the atoms share the space.", "Our own script averages the atoms' charges, and gives any maximum of the density on a bond between two like atoms of a non-metal or metalloid to those atoms.", "Electrons between the atoms, as in an electride, count as an atom's unless the density has a maximum there.", "The values leave out spin–orbit coupling."], "structure": {"cell": {"a": 4.596, "c": 22.662}, "sites": [["Sc", "6c", 0, 0, 0.1204], ["Sc", "6c", 0, 0, 0.3712], ["Os", "3a", 0, 0, 0], ["Cu", "6c", 0, 0, 0.2495], ["Ga", "3b", 0, 0, 0.5]], "relaxed_in": "r²SCAN", "starting_structure": "a calculated one from the Alexandria database"}, "values": {"mean_charges_e": {"Sc": 1.5, "Os": -2.36, "Cu": -1.06, "Ga": -1.52}, "mean_basin_volumes_Å3": {"Sc": 11.1, "Os": 28.9, "Cu": 19.8, "Ga": 25.5}}, "ground_state": {"method": "r²SCAN", "program": "our DFT code", "energy_above_hull_meV_per_atom": 0, "magnetic_order": "none"}, "run_times": {"this_property": ["Our DFT code, r²SCAN single point with Bader charges (8 atoms, 864 k-points): 34 s on 4 vCPUs (Intel Xeon)."]}}